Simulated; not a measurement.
{"material": "amorphous SiO₂/largely crystalline HfO₂ with an oxide layer of 75% Ho and 25% Ti", "family": "dipole layers between amorphous silica and largely crystalline hafnia", "design": {"dopant": "Ti", "codopant": "Ho", "share": 75}, "added_cations_1e14_per_cm2": {"Ho": 5.44, "Ti": 1.81}, "method": "Learned potentials made this structure. NEP89 quenched the two films, and PET-MAD relaxed them, and then, with every mass set to 25 u, melted the middle of the stack at 5000 K, held it at 3200 K for 4.5 ps, cooled it to 1400 K in 9 ps and then to 100 K, and relaxed it. r²SCAN in our DFT code at 500 eV (PAW, Γ point, dipole correction) then relaxed it for up to 12 steps, towards 0.12 eV/Å. Atoms tagged 0 stayed where the potentials put them, and those tagged 2 moved as one body. The undoped stacks' and crystalline oxides' values were calculated beforehand in our DFT code, with the same PAW files. A threshold shift is the vacuum step of a blank, which is the same stack with a layer of HfO₂, less this stack's. The learned potential is poor for open 4f shells, so it melted Y in place of Ho, and only the DFT relaxation tells the two apart. There Ho is trivalent, with its 4f electrons held in the core, so their levels are left out of the gap.", "check_against_measurements": "This method missed its check: for six elements, differences between mean shifts were 0.32 V off, where 0.25 was allowed and predicting no change gives 0.44. That supports a large change's direction, and not its size. The other quantities are unchecked. No measured shift was compared for Ho. Measured with Ti alone, in other stacks: about +0.25 V for 1 nm of its oxide (Maeng et al., Applied Physics Letters 96, 082905, 2010).", "limits": "There is no silicon channel, gate metal or fixed charge, and the layer was put at the interface by hand. The potentials have no explicit long-range electrostatics. PET-MAD's energies favour large dipoles more than r²SCAN's do, so it probably exaggerates differences between layers. The slab's free faces can set its gap. The melt's height is fixed by an assumed volume for each oxide, which the added thickness mostly repeats.", "note": "This is one small glass. Its step scatters from glass to glass by 0.6 to 1.2 V, depending on the layer, so only the mean of many is a prediction. A state's shares are as our DFT code divides it among the atoms, and another division would give other shares.", "caution": "Some of these results are doubtful; see the notes after them.", "zero_of_the_shifts": "The blank only adds HfO₂ to HfO₂, which should shift nothing, yet its vacuum step lies 0.26 ± 0.05 V from that of the stack with no layer, for an unknown cause. So the zero of these shifts is unsure by about that much, and those from the blank were mostly more negative than the measured ones. This layer's mean shift is negative from the blank and positive from the stack with no layer, so the calculation doesn't show which way it moves a threshold.", "threshold_shift_of_all_cells_V": {"mean": -0.199, "standard_error": 0.074, "cells": 127, "mean_from_the_stack_with_no_layer": 0.061}, "r2SCAN": {"vacuum_step_hafnia_less_silica_eV": -0.927, "slab_gap_eV": 2.894, "highest_filled_state_shares": {"O": 0.95, "Si": 0.0, "Hf": 0.05, "Ho": 0.0, "Ti": 0.0}, "lowest_empty_state_shares": {"O": 0.2, "Si": 0.01, "Hf": 0.02, "Ho": 0.01, "Ti": 0.76}, "threshold_shift_V": -0.363, "largest_force_left_eV_per_angstrom": 0.095, "dopants": {"Ho": {"effective_coordination_number": 5.15, "oxygen_bond_angstrom": 2.254, "share_of_its_oxygens_on_Si": 0.58, "share_of_its_oxygens_on_Hf": 0.58}, "Ti": {"effective_coordination_number": 3.91, "oxygen_bond_angstrom": 1.85, "share_of_its_oxygens_on_Si": 0.44, "share_of_its_oxygens_on_Hf": 0.67}}, "Si_O_Si_bridges": 39, "oxygens_on_one_Si": 18, "O_O_bonds": 0}, "structure_from_the_learned_potentials": {"cell_angstrom": [10.5, 10.5, 29.0], "elements": "O Si O Si O O O Si Si Si Si O O O O O O O Si O O O O O O O O Si Si O O O Si Si Si Si O O O O O Si O Si Si O O Si O O O Si Si Si O O Si O O O O O O O O O O Si Si O O Si O O O Hf Hf O O O O Hf Hf O O Hf O O O Hf Hf O Hf O O O O O O Hf Hf Hf O Hf Hf O O O O O O O O O Hf Hf Hf O O O O Hf Hf O O O Hf O O Hf O Hf Hf O Hf O O O O Hf O O O O O Ho O Ho O Ti O O O O O Ho O Ho O Ti O O O Ho Ho", "tags": "000111001000100001110011001000101100001100001110000111111100111110111110122111221122221221111121112222111211111111122221222222111121212122122222111111111111111111111", "positions_angstrom": [[5.39, 8.342, 5.884], [2.246, 3.444, 5.968], [2.34, 6.485, 7.952], [2.576, 7.421, 15.095], [8.534, 3.525, 11.047], [6.68, 8.89, 12.827], [1.194, 2.421, 5.25], [0.856, 8.887, 6.466], [7.414, 3.917, 9.995], [4.861, 2.137, 6.582], [2.404, 6.354, 6.323], [0.125, 1.775, 7.575], [9.897, 9.012, 10.267], [1.341, 10.381, 6.029], [5.27, 7.155, 8.2], [6.27, 3.005, 6.594], [5.158, 4.375, 8.443], [3.984, 3.05, 10.562], [1.976, 0.51, 12.709], [7.198, 5.877, 13.06], [3.773, 2.955, 5.675], [7.704, 4.504, 8.478], [1.189, 7.877, 12.157], [4.546, 5.765, 12.487], [3.962, 6.274, 5.954], [1.108, 8.76, 8.064], [2.655, 7.96, 10.03], [6.443, 4.4, 7.447], [5.823, 9.786, 6.498], [7.312, 9.922, 5.909], [7.7, 10.253, 10.601], [1.628, 7.661, 5.728], [5.988, 5.162, 12.194], [6.07, 1.939, 13.131], [0.986, 2.712, 8.555], [5.941, 8.342, 9.055], [6.418, 5.698, 6.455], [5.719, 9.681, 8.126], [0.567, 10.43, 12.122], [1.068, 8.112, 14.99], [4.353, 1.982, 8.134], [0.433, 1.247, 6.072], [5.031, 0.62, 6.024], [8.786, 10.09, 6.462], [8.301, 2.03, 15.201], [5.45, 8.81, 10.59], [2.882, 7.006, 16.592], [1.553, 7.498, 8.966], [9.752, 8.802, 6.198], [9.444, 0.815, 5.61], [1.853, 4.984, 5.633], [2.42, 2.878, 10.901], [0.431, 5.048, 10.387], [6.452, 9.838, 11.537], [0.251, 4.375, 14.187], [2.244, 2.122, 12.325], [10.478, 8.938, 11.798], [6.418, 2.62, 9.796], [0.121, 3.906, 9.203], [8.699, 10.322, 8.077], [7.572, 8.141, 9.155], [6.496, 5.132, 10.674], [6.02, 3.562, 12.735], [0.454, 6.482, 9.64], [1.696, 1.952, 9.794], [2.088, 3.343, 7.567], [1.834, 4.392, 11.005], [8.538, 9.441, 9.458], [4.932, 2.98, 9.254], [7.602, 1.712, 13.719], [5.856, 0.778, 12.013], [5.295, 6.881, 6.598], [6.142, 0.632, 20.08], [7.632, 0.554, 23.746], [7.304, 9.304, 21.932], [4.757, 6.024, 19.636], [7.782, 10.25, 17.666], [9.393, 8.295, 12.85], [10.072, 0.559, 23.695], [4.775, 9.31, 21.736], [3.702, 0.329, 19.616], [0.376, 6.544, 13.545], [0.941, 4.054, 22.221], [2.381, 4.052, 23.748], [4.822, 7.558, 23.694], [8.777, 5.804, 23.321], [8.127, 3.645, 15.258], [7.632, 4.054, 23.75], [2.054, 2.304, 21.933], [9.964, 2.194, 19.479], [8.935, 7.419, 16.669], [8.588, 3.48, 18.735], [3.765, 4.125, 17.33], [4.85, 1.825, 14.17], [2.382, 0.553, 23.747], [8.678, 8.501, 18.512], [9.245, 6.56, 14.708], [0.803, 0.575, 20.087], [7.304, 2.305, 21.934], [3.526, 5.803, 23.322], [3.527, 9.302, 23.321], [6.191, 4.055, 22.222], [8.166, 5.901, 17.699], [9.835, 5.138, 18.705], [10.175, 9.282, 19.607], [2.054, 9.304, 21.933], [0.438, 3.955, 19.938], [6.042, 7.548, 20.112], [10.186, 5.444, 11.834], [8.835, 0.473, 19.219], [3.709, 8.321, 14.385], [3.031, 2.654, 18.688], [4.859, 4.39, 15.613], [0.133, 6.74, 17.597], [4.866, 2.183, 19.624], [0.94, 0.554, 22.222], [8.778, 2.304, 23.323], [10.072, 4.059, 23.691], [10.026, 2.311, 21.737], [7.212, 7.815, 15.401], [7.632, 7.554, 23.747], [0.941, 7.554, 22.219], [8.777, 9.304, 23.322], [2.381, 7.552, 23.745], [10.025, 9.313, 21.735], [10.025, 5.813, 21.736], [5.108, 9.333, 19.579], [2.892, 5.458, 18.794], [1.085, 9.338, 18.1], [1.992, 7.287, 18.387], [2.054, 5.802, 21.933], [2.185, 0.807, 18.438], [6.191, 7.554, 22.221], [5.956, 9.591, 17.787], [6.19, 0.553, 22.221], [5.582, 4.078, 20.131], [7.304, 5.803, 21.935], [10.072, 7.559, 23.692], [0.742, 7.586, 20.066], [3.526, 2.303, 23.323], [4.776, 2.31, 21.739], [4.822, 4.058, 23.694], [4.822, 0.555, 23.693], [4.775, 5.812, 21.737], [2.335, 6.118, 14.082], [0.595, 10.287, 15.927], [1.899, 0.574, 14.321], [8.767, 4.157, 13.097], [9.916, 1.753, 15.119], [7.743, 7.614, 13.778], [3.267, 10.11, 12.403], [5.314, 5.448, 17.864], [5.326, 2.771, 17.754], [2.811, 0.156, 16.673], [9.084, 9.501, 16.251], [3.48, 7.939, 11.944], [7.554, 1.369, 16.445], [3.669, 4.079, 14.022], [0.014, 4.283, 17.055], [0.535, 3.348, 15.699], [3.659, 7.92, 19.292], [2.376, 3.468, 15.817], [0.449, 1.667, 17.686], [6.941, 4.127, 17.138], [3.956, 10.436, 14.903]]}, "structure_after_r2SCAN": {"cell_angstrom": [10.5, 10.5, 29.0], "elements": "O Si O Si O O O Si Si Si Si O O O O O O O Si O O O O O O O O Si Si O O O Si Si Si Si O O O O O Si O Si Si O O Si O O O Si Si Si O O Si O O O O O O O O O O Si Si O O Si O O O Hf Hf O O O O Hf Hf O O Hf O O O Hf Hf O Hf O O O O O O Hf Hf Hf O Hf Hf O O O O O O O O O Hf Hf Hf O O O O Hf Hf O O O Hf O O Hf O Hf Hf O Hf O O O O Hf O O O O O Ho O Ho O Ti O O O O O Ho O Ho O Ti O O O Ho Ho", "tags": "000111001000100001110011001000101100001100001110000111111100111110111110122111221122221221111121112222111211111111122221222222111121212122122222111111111111111111111", "positions_angstrom": [[5.39, 8.342, 5.884], [2.246, 3.444, 5.968], [2.34, 6.485, 7.952], [2.503, 7.454, 14.989], [8.494, 3.567, 11.07], [6.63, 8.968, 12.798], [1.194, 2.421, 5.25], [0.856, 8.887, 6.466], [7.389, 3.93, 9.996], [4.861, 2.137, 6.582], [2.404, 6.354, 6.323], [0.125, 1.775, 7.575], [9.874, 9.016, 10.231], [1.341, 10.381, 6.029], [5.27, 7.155, 8.2], [6.27, 3.005, 6.594], [5.158, 4.375, 8.443], [3.96, 3.074, 10.547], [1.894, 0.553, 12.66], [7.075, 5.909, 12.977], [3.773, 2.955, 5.675], [7.704, 4.504, 8.478], [1.157, 7.922, 12.099], [4.433, 5.794, 12.394], [3.962, 6.274, 5.954], [1.108, 8.76, 8.064], [2.657, 7.967, 10.006], [6.443, 4.4, 7.447], [5.823, 9.786, 6.498], [7.312, 9.922, 5.909], [7.667, 10.273, 10.577], [1.628, 7.661, 5.728], [5.87, 5.176, 12.124], [5.916, 1.957, 13.042], [0.986, 2.712, 8.555], [5.941, 8.342, 9.055], [6.418, 5.698, 6.455], [5.719, 9.681, 8.126], [0.485, 10.488, 12.056], [0.987, 8.129, 14.892], [4.353, 1.982, 8.134], [0.433, 1.247, 6.072], [5.031, 0.62, 6.024], [8.786, 10.09, 6.462], [8.162, 2.017, 15.086], [5.425, 8.813, 10.57], [2.826, 7.075, 16.485], [1.553, 7.498, 8.966], [9.752, 8.802, 6.198], [9.444, 0.815, 5.61], [1.853, 4.984, 5.633], [2.396, 2.903, 10.882], [0.405, 5.062, 10.371], [6.394, 9.885, 11.49], [0.139, 4.397, 14.132], [2.188, 2.171, 12.312], [10.437, 8.974, 11.764], [6.408, 2.62, 9.791], [0.121, 3.906, 9.203], [8.699, 10.322, 8.077], [7.565, 8.14, 9.155], [6.429, 5.135, 10.624], [5.882, 3.583, 12.67], [0.441, 6.489, 9.613], [1.694, 1.952, 9.787], [2.088, 3.343, 7.567], [1.811, 4.416, 10.998], [8.516, 9.452, 9.451], [4.926, 2.983, 9.254], [7.423, 1.681, 13.645], [5.741, 0.815, 11.893], [5.295, 6.881, 6.598], [5.968, 0.482, 19.871], [7.413, 0.406, 23.546], [7.084, 9.156, 21.732], [4.538, 5.905, 19.462], [7.59, 10.166, 17.496], [9.353, 8.325, 12.808], [9.853, 0.411, 23.495], [4.556, 9.163, 21.536], [3.521, 0.194, 19.467], [0.308, 6.586, 13.472], [0.722, 3.906, 22.021], [2.162, 3.905, 23.548], [4.603, 7.411, 23.494], [8.558, 5.656, 23.121], [7.982, 3.632, 15.173], [7.412, 3.906, 23.55], [1.835, 2.156, 21.733], [9.773, 2.089, 19.293], [8.764, 7.318, 16.549], [8.419, 3.425, 18.63], [3.64, 4.008, 17.161], [4.674, 1.826, 14.048], [2.163, 0.405, 23.547], [8.454, 8.404, 18.341], [9.112, 6.521, 14.559], [0.597, 0.444, 19.908], [7.085, 2.158, 21.734], [3.307, 5.656, 23.122], [3.308, 9.155, 23.121], [5.972, 3.908, 22.022], [8.022, 5.801, 17.585], [9.688, 5.085, 18.627], [9.964, 9.166, 19.427], [1.835, 9.156, 21.733], [0.283, 3.812, 19.776], [5.847, 7.414, 19.903], [10.138, 5.478, 11.784], [8.65, 0.367, 19.044], [3.62, 8.362, 14.27], [2.875, 2.525, 18.508], [4.73, 4.343, 15.465], [-0.025, 6.62, 17.397], [4.69, 2.043, 19.436], [0.721, 0.406, 22.022], [8.558, 2.157, 23.123], [9.853, 3.912, 23.492], [9.807, 2.163, 21.537], [7.05, 7.725, 15.303], [7.413, 7.406, 23.547], [0.722, 7.406, 22.019], [8.558, 9.156, 23.122], [2.162, 7.405, 23.545], [9.806, 9.166, 21.536], [9.806, 5.665, 21.536], [4.918, 9.194, 19.372], [2.702, 5.354, 18.555], [0.886, 9.228, 17.942], [1.815, 7.212, 18.212], [1.835, 5.655, 21.733], [2.004, 0.696, 18.319], [5.972, 7.406, 22.021], [5.751, 9.511, 17.568], [5.972, 0.406, 22.021], [5.387, 3.939, 19.931], [7.085, 5.656, 21.735], [9.854, 7.411, 23.492], [0.476, 7.41, 19.856], [3.308, 2.155, 23.123], [4.557, 2.162, 21.539], [4.602, 3.91, 23.494], [4.603, 0.408, 23.493], [4.556, 5.665, 21.538], [2.257, 6.127, 14.014], [0.424, 10.265, 15.817], [1.777, 0.587, 14.265], [8.669, 4.274, 13.095], [9.768, 1.736, 14.973], [7.637, 7.622, 13.695], [3.176, 10.152, 12.344], [5.175, 5.332, 17.722], [5.178, 2.641, 17.565], [2.636, 0.041, 16.573], [8.926, 9.421, 16.104], [3.444, 7.994, 11.917], [7.448, 1.347, 16.349], [3.526, 4.088, 13.892], [-0.113, 4.161, 16.99], [0.411, 3.302, 15.589], [3.436, 7.803, 19.198], [2.254, 3.432, 15.658], [0.278, 1.537, 17.507], [6.805, 4.026, 17.068], [3.816, 10.455, 14.845]]}, "notes_on_the_results": {"known_limit": "Where our DFT code holds a lanthanide's 4f shell in the core, it uses pslibrary's PAW files with an added f projector. That projector was set by agreement with VASP, so a repeat in VASP isn't wholly independent. "}, "run_times": ["melt and quench of 2 cells with the learned potential PET-MAD, 64 runs (165 atoms): 2,099 to 6,058 s each on 4 vCPUs (AMD EPYC, Intel Xeon).", "r²SCAN relaxation in our DFT code, 128 runs (165 atoms): 140 to 911 s each on 16 vCPUs (AMD EPYC, Intel Xeon).", "HSE06 single point in our DFT code, 4 runs (165 atoms): 481 to 736 s each on 16 vCPUs (AMD EPYC)."]}